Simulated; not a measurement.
{"formula": "Sr2AgSn5", "space_group": "I4mm", "property": "electric field gradients and quadrupole couplings", "method": {"name": "r²SCAN", "program": "dft", "known_error": "In our tests on 74 crystals, 83 quadrupole couplings of various elements lay typically 10% from the measured ones, and within 25% four times in five, though small ones can be far off."}, "notes": ["The gradients are for atoms at rest. Vzz is the tensor's principal value of largest size. A coupling is the size of eQVzz/h, for the isotope's tabulated quadrupole moment Q (Stone, IAEA, INDC(NDS)-0833, 2021). A site's number counts its element's sites in the structure's order.", "Spin–orbit coupling is left out, which can move the gradients at and beside Sn. In our tests it moved some heavy elements' by next to nothing, and Bi's in Bi₂Se₃ by over half.", "The remaining notes are on the crystal's structure and ground state.", "r²SCAN puts grey tin, the reference for Sn, about 0.1 eV per atom too far below white tin, the metal (against the real difference in Mehl et al., arXiv:2010.07168). So a metal's formation energy can be about 0.1 eV too high for each Sn atom, as our fit to measured intermetallics also finds, with a wide scatter. That changes its energy above the hull only where elemental Sn is a competing phase."], "caution": "Some of these results are doubtful; see the notes after them.", "structure": {"cell": {"a": 6.637, "c": 10.82}, "sites": [["Sr", "4b", 0, 0.5, 0], ["Ag", "2a", 0, 0, 0.1302], ["Sn", "2a", 0, 0, 0.5662], ["Sn", "8c", 0.2368, 0.2368, 0.76]], "relaxed_in": "r²SCAN", "starting_structure": "a calculated one from the Alexandria database"}, "values": {"sites": {"Sr": {"Vzz_1e21_V_per_m2": 0.4, "asymmetry": 0.05, "Vzz_axis": "at right angles to c", "isotope": "87Sr", "quadrupole_coupling_size_MHz": 2.99, "highest_NQR_line_MHz": 0.497}, "Ag": {"Vzz_1e21_V_per_m2": 9.8, "asymmetry": 0.0}, "Sn1": {"Vzz_1e21_V_per_m2": 2.94, "asymmetry": 0.0}, "Sn2": {"Vzz_1e21_V_per_m2": -13.7, "asymmetry": 0.38}}}, "ground_state": {"method": "r²SCAN", "program": "dft", "energy_above_hull_meV_per_atom": 105, "magnetic_order": "none"}, "notes_on_the_results": {"notes": ["Among the atoms of Sr, Vzz lies along 2 different directions.", "At Ag, Sn1 and Sn2, a coarser mesh of k-points may change the gradient by up to a quarter, or by 0.04 × 10²¹ V/m² where it is small."]}, "run_times": {"this_property": ["r²SCAN single point with electric field gradients (8 atoms, 2,025 k-points): 24 s on 16 vCPUs (Intel Xeon).", "r²SCAN single point with electric field gradients (8 atoms, 800 k-points): 66 s on 4 vCPUs (Intel Xeon).", "Together these used 11 vCPU-minutes."]}}